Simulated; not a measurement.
{"formula": "BaZn2As2", "space_group": "Pnma", "property": "vacancy", "of": {"defect": "Ba vacancy", "charge": 0}, "method": {"name": "r²SCAN supercell, relaxed in a fixed cell", "program": "dft", "known_error": "In 25 pure metals the vacancy's energy was 0.3 eV from the measured one on average and up to 1.1 eV off, and five vacancies other than O's in compounds with a gap were 0.2 to 1.1 eV too low; no alloy or metallic compound was checked, and of magnetic compounds only two oxides, whose O vacancies were 0.3 and 0.9 eV too high."}, "notes": ["It is in a supercell of 60 atoms that repeats every 10.0 Å.", "In the compound the chemical potential of Ba is at most its element's, and wherever it is lower, the vacancy costs less by as much.", "This functional tends to spread holes that may really be localised, with a distortion and a deep level, and no starting structure was made to localise a single one.", "Only the neutral defect was calculated, though in a crystal with a gap a charged one may cost less."], "caution": "Some of these results are doubtful; see the notes after them.", "structure": {"cell": {"a": 10.032, "b": 4.246, "c": 10.874}, "sites": [["Ba", "4c", 0.247, 0.25, 0.3262], ["Zn", "4c", 0.048, 0.25, 0.6172], ["Zn", "4c", 0.099, 0.25, 0.0505], ["As", "4c", 0.3504, 0.25, 0.0399], ["As", "4c", 0.4788, 0.25, 0.6595]], "relaxed_in": "r²SCAN", "starting_structure": "a measured one from the Crystallography Open Database"}, "values": {"formation_energy_with_its_atom_put_in_its_element_eV": 3.71, "the_same_with_no_atom_moved_eV": 4.05, "element_as": "bcc Ba (space group Im-3m)", "change_of_net_moment_muB": 0.0}, "ground_state": {"method": "r²SCAN", "program": "dft", "energy_above_hull_meV_per_atom": 0, "magnetic_order": "none"}, "notes_on_the_results": {"notes": ["Relaxing moves the nearest atoms: 7 As by between 0.05 Å inwards and 0.05 Å outwards; 9 Zn by between 0.41 Å inwards and 0.05 Å outwards.", "The crystal's gap in r²SCAN is 0.54 eV, and the vacancy leaves 2.0 holes in the valence band or near it. Electrons or holes crowd the band of so small a cell, and an estimate of that, 0.43 eV, has been taken off the energy. Even so, the vacancy's energy can lie 0.5 eV from a lone one's.", "A learned potential (PET-OMat) gave DFT its first guess, and found no other low minimum by pushing the atoms around this vacancy. From the undistorted crystal, DFT reached the same energy. Four further starting structures for DFT had a new bond between two of the vacancy's anions. Those gave no clearly lower form.", "The remaining notes are on the crystal's structure and ground state.", "Learned potentials relaxed some other structures of this formula and put them higher, and DFT didn't calculate them, so one may still be lower.", "At its size, the gap in r²SCAN is typically 20 to 40% too narrow, by our tests, and can be under half the real one."]}, "run_times": {"this_property": ["The learned potential PET-OMat, relaxations of a supercell with a vacancy (59 atoms, 1 defect position): 41 s on 16 vCPUs (AMD EPYC).", "r²SCAN relaxation in a fixed cell, 7 runs (8 k-points): from 34 s (60 atoms, 4 steps) to 61 s (59 atoms, 8 steps) on 16 vCPUs (AMD EPYC), summing to 5.5 min.", "r²SCAN single point, 14 runs (59 atoms): from 22 s (8 k-points) to 82 s (8 k-points, spin-polarised) on 16 vCPUs (AMD EPYC), summing to 14 min.", "r²SCAN single point, 2 runs (20 atoms): 31 s (24 k-points) and 40 s (108 k-points) on 4 vCPUs (Intel Xeon).", "Together these used 5.4 vCPU-hours.", "Its runs, timed or not, include those on the perfect crystal, but not any shared ones behind its element's energy."]}}